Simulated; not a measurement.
{"film": "amorphous In–Ga–Zn oxide (In:Ga:Zn = 2:2:1)", "defect": "one added H", "method": "Plane-wave PAW DFT in VASP 6.6.1, with the potentials In_d, Ga_d_GW, Zn, O and H, at 450 eV, in a periodic amorphous cell of about 72 metal atoms, made self-consistent at the one k-point (¼, ¼, ¼). Each run begins with a rough one in PBEsol, which in a charged cell gives a BRMIX warning, as it starts from neutral atoms. Every run is a single point at a structure that r²SCAN relaxed in our DFT code, in a cell that a learned potential had quenched. A defect's structure is a minimum from a search about one site. It needn't be the lowest there, nor its charge the stable one. The cell has one defect for about 100 O, and a uniform background cancels any charge. Its O are matched to the perfect film's by the least movement, which also names any vacant site, and a distance from the defect is from the nearest of that site and its H. r²SCAN and LAK are meta-GGAs, and HSE06 is a screened hybrid. A quadrupole coupling, as NMR sees it, is C_Q = eQV_zz/h, where V_zz is the largest principal value in size of the electric field gradient at the nucleus, with the atoms at rest and no spin. η is that tensor's asymmetry, from 0 to 1, and near 1 the sign of C_Q means little. Q is 2.85783 for ²H, −25.58 for ¹⁷O, 772 for ¹¹⁵In, 107 for ⁷¹Ga and 122 for ⁶⁷Zn, in mb (Pyykkö, Mol. Phys. 116, 1328, 2018), the last good to 8%. The cores are frozen, so their polarisation is left out. The atoms described are any H, any hydroxyl's O, the nearest metal to any H on metal and, where electrons are trapped, the nearby metal or pair of metals whose spheres gain most s electrons in r²SCAN. Beside an H, those must also match the metals that hold the electrons in our DFT code. If that leaves no O or no metal, the most changed one is added, which is that within 4 Å whose 1s level the defect moves most, up or down. In, Ga and Zn count as bonded to O within 2.65, 2.35 and 2.5 Å, and to H within 2.45, 2.2 and 2.25, and H to O within 1.3.", "film's_making": "The film is modelled by 8 cubic, periodic and stoichiometric cells of 168 atoms, with no surface and no hydrogen of their own. A learned potential cooled each from a melt, at 10 K/ps from 1,900 to 700 K, at no pressure. r²SCAN relaxed the cells to zero pressure, though a cube keeps a shear stress of about 1 GPa, and aged them: it put a vacancy (neutral, and +2) or a proton at each O, or a hydride beside each metal atom, relaxed, undid that and relaxed again, and kept any form that was over 0.04 eV lower with no O–O or metal–metal bond. A wider search can still find lower ones. A sputtered or ALD film isn't made so, and its structure may differ.", "known_errors": "Against PySCF's r²SCAN with all electrons in 11 small molecules, the gradients at In, Ga and Zn were on average 10 to 12% too small with the usual potentials, and 2 to 4% with semicore ones, which free the next s and p shells. With either they were about 4% too small at O, and 3% too large at H. In four cells of amorphous InGaZnO₄, semicore potentials raised In's by 10%, Ga's by 9% and Zn's by 4%. No value here is corrected for that. In five defects' cells with the usual potentials, a cutoff of 600 eV or four k-points moved an element's in r²SCAN by under 1% on average. No larger cell was tried, and no second code has repeated a film.", "lab_check": "Against seven measured couplings of Zn, Ga and O in crystalline oxides and hydroxides, r²SCAN's median miss was 20%, which misses our bar of 15%, LAK's 20% and HSE06's 18%. r²SCAN's were 20 to 26% too small at three Ga, 43% at the one Zn, and up to 17% too large at three O. With semicore potentials, which we tried afterwards, its median miss was 18%. We found none at In or H, or in a film.", "series": "Quadrupole couplings: added H atoms in amorphous In–Ga–Zn oxide (In:Ga:Zn = 2:2:1)", "cell": {"name": "cell 6, site 107", "atoms_with_no_defect": "In28 Ga28 Zn14 O98", "side_Å": 13.03, "film's_density_g/cm³": 5.88}, "charge": "+1", "hydrogen_is": "a hydroxyl", "atoms_within_4_Å_of_the_defect_or_described_below,_by_their_numbers_in_this_cell,_xyz_in_Å": "H 168: 0.00 0.00 0.00; O 138: 0.50 -0.09 0.86; O 123: -1.29 0.21 -1.13; Ga 32: -1.04 -0.37 1.87; O 71: -0.09 2.46 0.01; Ga 46: 1.27 1.76 1.29; Ga 35: -0.51 1.87 -1.81; In 14: -0.45 -0.97 -2.63; O 97: -1.56 -2.06 1.32; O 129: -2.32 0.90 1.50; O 81: -0.57 -2.83 -1.41; O 107: 2.81 0.97 -1.39; Ga 50: -0.47 -3.22 0.42; Zn 59: -1.35 2.55 1.71; O 127: 0.25 0.88 -3.24; In 18: -3.34 0.49 -0.23; O 75: 0.21 1.94 2.80; O 73: 2.94 0.92 1.49; O 156: 1.36 -3.30 0.70; O 102: 1.54 -1.60 -2.97; Ga 44: 2.94 -0.68 -2.22; Zn 56: 1.86 -2.29 2.44; O 72: -1.00 -0.50 3.68; Zn 67: 1.82 -3.08 -1.59; O 104: 3.35 -1.94 -0.95", "nuclei": [{"nucleus": "²H of atom 168", "is": "a hydroxyl's H", "neighbours_(and_how_many_O_each_metal_has)": "nearest O at 0.997 and 1.73 Å; its O has Ga at 1.87 Å (4 O), Ga at 2.05 Å (5 O)", "C_Q_MHz": {"r²SCAN": 0.205, "LAK": 0.203, "HSE06": 0.206}, "η": {"r²SCAN": 0.08, "LAK": 0.08, "HSE06": 0.08}}, {"nucleus": "¹⁷O of atom 138", "is": "a hydroxyl's O", "neighbours_(and_how_many_O_each_metal_has)": "Ga at 1.87 Å (4 O), Ga at 2.05 Å (5 O); H at 0.997 Å", "from_the_defect_Å": 1.0, "in_the_perfect_film": "Ga at 1.81 Å (4 O), Ga at 1.95 Å (5 O), Zn at 2.08 Å (5 O)", "moved_from_there_Å": 0.48, "in_the_perfect_film_in_r²SCAN": {"C_Q_MHz": 4.9, "η": 0.16}, "C_Q_MHz": {"r²SCAN": 4.85, "LAK": 4.81, "HSE06": 4.94}, "η": {"r²SCAN": 0.87, "LAK": 0.99, "HSE06": 0.84}}, {"nucleus": "⁶⁷Zn of atom 56", "is": "the most changed metal within 4 Å", "neighbours": "O at 1.90, 2.02, 2.07 and 2.11 Å; nearest metal In at 3.07 Å", "from_the_defect_Å": 3.83, "in_the_perfect_film": "O at 1.97, 2.08, 2.16, 2.16 and 2.19 Å; nearest metal Ga at 3.05 Å", "moved_from_there_Å": 0.49, "in_the_perfect_film_in_r²SCAN": {"C_Q_MHz": -9.5, "η": 0.83}, "C_Q_MHz": {"r²SCAN": 34.4, "LAK": 35.2, "HSE06": 34.7}, "η": {"r²SCAN": 0.48, "LAK": 0.47, "HSE06": 0.51}}], "other_atoms_within_4_Å": {"columns": "the atom (and its neighbours), its distance from the defect in Å, C_Q in MHz in the perfect film in r²SCAN, the same here in r²SCAN, LAK and HSE06, and η here in r²SCAN", "rows": ["O 123 (In2Ga) 1.73 4.95 3.63 3.43 3.81 0.56", "Ga 32 (4 O) 2.17 -16.7 13.0 12.9 13.1 0.38", "O 71 (Ga2Zn2) 2.46 -3.30 -2.81 -2.68 -2.95 0.66", "Ga 46 (5 O) 2.53 13.7 11.3 11.4 11.7 0.95", "Ga 35 (5 O) 2.65 -10.1 -8.6 -8.7 -9.0 0.48", "In 14 (5 O) 2.83 250 248 246 261 0.74", "O 97 (Ga2Zn) 2.90 5.65 5.56 5.15 5.76 0.72", "O 129 (InGaZn) 2.91 5.22 4.99 4.68 5.15 0.26", "O 81 (InGa2Zn, was InGa2) 3.22 3.63 3.49 3.22 3.68 0.86", "O 107 (Ga3) 3.28 4.67 4.44 4.14 4.61 0.11", "Ga 50 (4 O) 3.28 -11.6 -12.3 -12.4 -12.9 0.59", "Zn 59 (4 O) 3.35 -22.2 -24.8 -24.9 -25.9 0.60", "O 127 (In2Ga) 3.36 5.58 5.40 5.07 5.60 0.73", "In 18 (5 O) 3.38 401 -389 -385 -411 0.83", "O 75 (InGaZn) 3.41 5.17 5.14 4.86 5.29 0.79", "O 73 (InGa2Zn) 3.42 4.63 4.82 4.58 4.98 0.64", "O 156 (InGaZn2) 3.64 -3.62 -3.72 -3.56 -3.87 0.97", "O 102 (In2GaZn, was InGaZn) 3.71 -3.15 -2.84 -2.76 -2.91 0.55", "Ga 44 (4 O) 3.75 -17.3 -13.2 -13.2 -13.8 0.18", "O 72 (InGa2) 3.85 5.22 5.37 4.96 5.59 0.43", "Zn 67 (6 O, was 5 O) 3.92 -21.8 -23.4 -23.9 -24.1 0.68", "O 104 (Ga2Zn, was InGa2Zn) 3.99 -4.06 -4.64 -4.40 -4.83 0.84"]}, "run_times": ["r²SCAN ground state, with core levels and field gradients, in VASP, 2 runs (168 to 169 atoms): 792 to 976 s each on 16 vCPUs (Intel Xeon).", "LAK ground state, with core levels and field gradients, in VASP (169 atoms): 735 s on 16 vCPUs (AMD EPYC).", "HSE06 ground state, with core levels and field gradients, in VASP (169 atoms): 2,794 s on 16 vCPUs (AMD EPYC)."]}